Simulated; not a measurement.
{"formula": "HfRhIn", "space_group": "Cmcm", "property": "electric field gradients and quadrupole couplings", "method": {"name": "r²SCAN", "program": "dft", "known_error": "In our tests on 74 crystals, 83 quadrupole couplings of various elements lay typically 10% from the measured ones, and within 25% four times in five, though small ones can be far off."}, "notes": ["The gradients are for atoms at rest. Vzz is the tensor's principal value of largest size. A coupling is the size of eQVzz/h, for the isotope's tabulated quadrupole moment Q (Stone, IAEA, INDC(NDS)-0833, 2021).", "Spin–orbit coupling is left out, which can move the gradients at and beside Hf and In. In our tests it moved some heavy elements' by next to nothing, and Bi's in Bi₂Se₃ by over half."], "caution": "Some of these results are doubtful; see the notes after them.", "values": {"sites": {"Hf": {"Vzz_1e21_V_per_m2": -5.52, "asymmetry": 0.42, "isotope": "177Hf", "quadrupole_coupling_size_MHz": 450, "highest_NQR_line_MHz": 94.6}, "Rh": {"Vzz_1e21_V_per_m2": -3.18, "asymmetry": 0.38}, "In": {"Vzz_1e21_V_per_m2": 11.9, "asymmetry": 0.53, "Vzz_axis": "at 53° to its shortest bond (to In)", "isotope": "115In", "quadrupole_coupling_size_MHz": 222, "highest_NQR_line_MHz": 36.2}}}, "structure": {"cell": {"a": 4.469, "b": 8.846, "c": 5.626}, "sites": [["Hf", "4c", 0, 0.3043, 0.25], ["Rh", "4c", 0, 0.6195, 0.25], ["In", "4a", 0, 0, 0]], "relaxed_in": "r²SCAN", "starting_structure": "a calculated one from the Alexandria database"}, "ground_state": {"method": "r²SCAN", "program": "dft", "energy_above_hull_meV_per_atom": 83, "magnetic_order": "none"}, "notes_on_the_results": {"notes": ["By Löwdin's projections, In's p orbital along the axis of Vzz holds 0.79 electrons, and the two across it 0.85 each on average. These counts move charge from anions to cations, so they compare only between sites with like neighbours, and to about 0.03 electron. In our tests an imbalance of under 0.2 electron followed the gradient poorly.", "At Hf and Rh, a coarser mesh of k-points may change the gradient by up to a quarter, or by 0.04 × 10²¹ V/m² where it is small.", "The remaining notes are on the crystal's structure and ground state.", "Another structure of this formula, one built by analogy with a form of HfRhGa, in space group P-62m, lies 33 meV per atom below the crystal."]}, "run_times": {"this_property": ["r²SCAN single point with electric field gradients (6 atoms, 3,456 k-points): 11 s on 16 vCPUs (AMD EPYC).", "r²SCAN single point with electric field gradients (6 atoms, 1,620 k-points): 60 s on 4 vCPUs (Intel Xeon).", "r²SCAN single point (6 atoms, 864 k-points): 43 s on 4 vCPUs (Intel Xeon).", "Together these used 9.8 vCPU-minutes."]}}